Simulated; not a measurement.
{"formula": "Sr2LaPd4Ge4", "space_group": "Immm", "property": "orbital make-up of the electronic states", "method": {"name": "r²SCAN, with Löwdin's projections of the states", "program": "our DFT code", "known_error": "In our tests on 61 crystals, our DFT code and VASP agreed within 0.05 eV on a centre and 1 point on a share nine times in ten, but another choice of orbitals often changes a share by 10 to 60% of itself, and typically moves a centre by 0.1 eV, or by 0.3 for an early metal's d and 0.7 for a metal's p."}, "notes": ["Our DFT code projects the states on free atoms' orbitals, made orthogonal by Löwdin's method, and our own script averages over energy, so counts and shares are approximate.", "A shell's centre is the mean energy of the middle 80% of its filled states, over all its element's atoms, and its marks are the means around their 10% and 90% points. Its count includes its share of the bonds, so a formally empty shell has one too.", "Energies are from the Fermi level, and states are counted down to −12 eV, or −17 for La 5d, Ge 4s and Ge 4p. A shell may have gaps between its marks, so its centre is a mean and needn't be a level. Weight in a distant band can pull a mark far out, and the centre too.", "Densities of states are of both spins, and are converged to about 5%, except beside narrow peaks and in dips. Those at the Fermi level are averaged over about 0.1 eV, so beside a steep edge they take in its tail.", "The rest of the states lies in shells that aren't named, such as most elements' outer s, or in no orbital, as between the atoms. Most metals' empty p shells aren't projected on, so their neighbours' counts and shares take in part of that weight.", "The empty d shell of Sr is projected on for the shares, and not for the counts.", "The d shells of Sr and La are wide enough to take in part of the neighbours' states, so their weight in the filled states and at the Fermi level can be too high.", "The f shell of La is empty in the free atom, so its count is mixed in from other states, and its weight in the filled states and at the Fermi level depends much on the projection."], "values": {"filled_shells": {"La 5d": {"electrons_per_atom": 1.9, "centre_eV": -2.36, "lower_mark_eV": -7.3, "upper_mark_eV": -0.4}, "La 4f": {"electrons_per_atom": 0.2, "centre_eV": -1.66, "lower_mark_eV": -4.7, "upper_mark_eV": -0.3}, "Pd 4d": {"electrons_per_atom": 9.4, "centre_eV": -3.38, "lower_mark_eV": -4.7, "upper_mark_eV": -2.0}, "Ge 4s": {"electrons_per_atom": 1.5, "centre_eV": -8.74, "lower_mark_eV": -10.0, "upper_mark_eV": -3.5}, "Ge 4p": {"electrons_per_atom": 3.1, "centre_eV": -2.74, "lower_mark_eV": -5.1, "upper_mark_eV": -0.5}}, "states_at_the_fermi_level_per_eV_per_atom": 0.47, "mean_states_per_eV_per_atom_in_ranges_from_the_fermi_level": {"−1.5 to 0 eV": 0.53, "−0.3 to 0 eV": 0.46, "0 to 0.3 eV": 0.51, "0 to 1.5 eV": 0.46}, "shares_at_the_fermi_level_percent": {"Ge 4p": 43, "Pd 4d": 21, "Sr 4d": 15, "La 5d": 10, "Ge 4s": 2, "La 4f": 1, "the rest": 8}, "states_at_the_fermi_level_per_eV_per_atom_of_its_element": {"Sr 4d": 0.39, "La 5d": 0.54, "La 4f": 0.076, "Pd 4d": 0.26, "Ge 4s": 0.024, "Ge 4p": 0.55}}, "structure": {"cell": {"a": 4.344, "b": 4.398, "c": 24.999}, "sites": [["Sr", "4i", 0, 0, 0.3535], ["La", "2b", 0, 0.5, 0.5], ["Pd", "4i", 0, 0, 0.0982], ["Pd", "4j", 0.5, 0, 0.2491], ["Ge", "4i", 0, 0, 0.1993], ["Ge", "4j", 0.5, 0, 0.4509]], "relaxed_in": "r²SCAN", "starting_structure": "a calculated one from the Open Quantum Materials Database"}, "ground_state": {"method": "r²SCAN", "program": "our DFT code", "energy_above_hull_meV_per_atom": 0, "magnetic_order": "none"}, "notes_on_the_results": {"notes": ["Within 1.5 eV of the Fermi level the density of states, per eV and atom and averaged over about 0.1 eV, is highest (0.67) at −1.00 eV. Within 1.5 eV of the Fermi level it is lowest (0.34) at +1.25 eV."]}, "run_times": {"this_property": ["Our DFT code, r²SCAN single point with density of states, 2 runs (11 atoms, 8×8×8 k-mesh, 15×15×15 k-mesh for the density of states): 64 to 70 s each on 16 vCPUs (AMD EPYC).", "Of these, the runs added for the analysis of the shells (methods run: r²SCAN) used 19 vCPU-minutes.", "Of these, the runs added for the analysis of the Fermi level (methods run: r²SCAN) used 17 vCPU-minutes.", "A calculation may also rest on runs that weren't added for it."]}}